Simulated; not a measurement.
{"series": "Capture at the levels of Bi_Si–Bi_Si in silicon", "what_changes": "the charge", "about": "These values are gathered from the members' own records, and the series may have further members that aren't given here. A pair of members is compared in the methods that have both. The methods disagree on it if two put it in opposite orders, each by more than any stated margin, and it's otherwise too close to tell if one is within that margin. Signs are counted likewise. A percentage is null where the mean size is within the margin. Agreement between methods doesn't show that they're right.", "quantities": [{"quantity": "the level above the valence band, in eV", "methods_and_checks": ["DFT, in supercells of 120 to 224 sites, with the screened hybrid HSE06, r²SCAN with 1/ε∞ of exact exchange (DD-r²SCAN), the middle-range hybrid HISS and plain r²SCAN. Each has its own band edges and its own curves, along the line between the two charges' minima. A small v is a vacancy. HSE06's levels passed their lab check, missing 55 measured ones, mostly in Si, Ge and GaN, by 0.13 eV on average (10% of the gap), while HISS's and r²SCAN's failed it. HSE06's differences within a host missed by 0.14 eV, nearly their own mean size, its only three in oxides were about 0.4 eV too shallow, and no gate oxide or silicon nitride was checked."], "members": [{"member": "(+2/+1)", "note": "+1 is never the stable charge. Its own record has further notes.", "HSE06": 0.81, "DD-r²SCAN": 0.76, "HISS": 1.08, "r²SCAN": 0.47}, {"member": "(+1/0)", "note": "+1 is never the stable charge. Its own record has further notes. In Bi_Si–Bi_Si(0), Bi has left its site.", "HSE06": 0.81, "DD-r²SCAN": 0.83, "HISS": 1.09, "r²SCAN": 0.63}], "agreement": {"margin": 0.03, "all methods": {"on_each_member's_sign": {"agree": 2, "disagree": 0}, "on_each_pair's_order": {"agree": 0, "disagree": 0}}, "DD-r²SCAN against HSE06": {"on_each_member's_sign": {"agree": 2, "disagree": 0}, "on_each_pair's_order": {"agree": 0, "disagree": 0}, "mean_difference": -0.015, "mean_absolute_difference_as_percent_of_the_mean_size": 4.3, "mean_absolute_difference_in_changes_between_members_as_percent_of_their_mean_size": null}, "HISS against HSE06": {"on_each_member's_sign": {"agree": 2, "disagree": 0}, "on_each_pair's_order": {"agree": 0, "disagree": 0}, "mean_difference": 0.275, "mean_absolute_difference_as_percent_of_the_mean_size": 34.0, "mean_absolute_difference_in_changes_between_members_as_percent_of_their_mean_size": null}, "r²SCAN against HSE06": {"on_each_member's_sign": {"agree": 2, "disagree": 0}, "on_each_pair's_order": {"agree": 0, "disagree": 0}, "mean_difference": -0.26, "mean_absolute_difference_as_percent_of_the_mean_size": 32.1, "mean_absolute_difference_in_changes_between_members_as_percent_of_their_mean_size": null}}}, {"quantity": "the mean of the two charges' relaxation energies, in eV", "methods_and_checks": ["DFT, in supercells of 120 to 224 sites, with the screened hybrid HSE06, r²SCAN with 1/ε∞ of exact exchange (DD-r²SCAN), the middle-range hybrid HISS and plain r²SCAN. Each has its own band edges and its own curves, along the line between the two charges' minima. A small v is a vacancy. These missed their lab check: 20 in HSE06, mostly in GaN, were too large by 0.17 eV on average (53% of their mean), as an offset and not a factor, though changes within a host were good to 28%."], "members": [{"member": "(+2/+1)", "note": "+1 is never the stable charge. Its own record has further notes.", "HSE06": 0.01, "DD-r²SCAN": 0.02, "HISS": 0.01, "r²SCAN": 0.01}, {"member": "(+1/0)", "note": "+1 is never the stable charge. Its own record has further notes. In Bi_Si–Bi_Si(0), Bi has left its site. HSE06's, DD-r²SCAN's, HISS's and r²SCAN's rest on an extended curve."}]}]}